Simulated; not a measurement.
{"formula": "TiTa6Rh", "space_group": "Amm2", "property": "optical response and colour of a metal", "method": {"name": "r²SCAN", "program": "dft", "known_error": "In our tests on 21 metals, its reflectance near 633 nm missed the measured one by 4 percentage points in the median, but by 19 to 28 in copper, TiN and AuAl₂, and in an earlier test by 38 in VN."}, "notes": ["The spectrum is that of independent particles, without local fields or spin–orbit coupling. The free electrons' damping isn't calculated, but taken as 0.1 eV. The transitions between bands are smeared by 0.1 eV, and their lifetimes, which would smooth peaks and dips, are left out.", "A reflectance is a flat surface's at normal incidence, and the colour is that of its mirror reflection in daylight. They and ε are means over polarisations. The film is free-standing and has that mean ε, and the sunlight is AM1.5G. The sphere is far smaller than the wavelength, and a value for a range is a mean over photon energy.", "The lowest plasmon is taken as the first energy at which ε₁ rises through zero with an ε₂ under 2, or under 5 if that zero is sharp. The strongest peak of energy loss can lie far higher. Over 8 eV ε₁ often grazes zero, so the plasmon can be many eV wide, and another zero could have counted. Its energy hasn't been tested against measurement."], "structure": {"cell": {"a": 3.267, "b": 9.215, "c": 9.142}, "sites": [["Ti", "2a", 0, 0, 0], ["Ta", "2a", 0, 0, 0.488], ["Ta", "2b", 0.5, 0, 0.7441], ["Ta", "4d", 0, 0.2467, 0.2408], ["Ta", "4e", 0.5, 0.2493, 0.492], ["Rh", "2b", 0.5, 0, 0.2407]], "relaxed_in": "r²SCAN", "starting_structure": "a calculated one from the Alexandria database"}, "values": {"unscreened_plasma_energy_of_free_electrons_eV": 5.85, "least_unscreened_plasma_energy_over_polarisations_eV": 5.68, "polarisation_of_plasmon_and_onset": "none, as they are those of the mean ε", "lowest_plasmon_eV": 21.59, "interband_onset_eV": null, "reflectance_percent": {"450 nm": 52, "550 nm": 59, "633 nm": 61, "650 nm": 62}, "permittivity_at_633_nm": {"ε1": -6.0, "ε2": 22}, "interband_ε2": {"0.5 eV": 75, "0.75 eV": 51, "1 eV": 39, "1.25 eV": 35, "1.5 eV": 30, "2 eV": 22, "3 eV": 16, "5 eV": 13}, "plasmonic_quality_−ε1/ε2_at_633_nm": 0.27, "colour_CIELAB": {"L*": 81, "a*": 0, "b*": 5, "C*": 5}, "sunlight_absorbed_by_an_opaque_piece_percent": 35, "daylight_through_a_10_nm_film_percent": 21, "width_of_hyperbolic_range_eV": 0.0, "absorption_of_a_small_sphere_in_water_um2_per_um3": {"400 to 700 nm": 14, "700 to 1350 nm": 4.0}, "mean_interband_ε2_from_800_to_2500_nm": 43}, "ground_state": {"method": "r²SCAN", "program": "dft", "energy_above_hull_meV_per_atom": 36, "magnetic_order": "none"}, "notes_on_the_results": {"notes": ["The free electrons' plasma energy is 5.85 eV (6.1 along a, 5.7 along b and 5.7 along c). The mean ε₁ first rises through zero at 3.35 eV, but with an ε₂ of 14 that is too damped to count as a plasmon. The lowest zero that is sharp, or has little loss, is the plasmon at 21.59 eV.", "The mean ε₂ of the transitions between bands is already over 1 at 0.3 eV, the lowest energy that is looked at, so no onset is given. A clear window, in which it stays under 1 just above the plasmon, is looked for only where the plasmon lies under 5 eV.", "The absorption of a small sphere of it in water has no strong, clear peak between 0.5 and 5 eV, but rises to 39 μm² per μm³ by 5 eV. The sphere's plasmon needs ε₁ near −3.5 and a small ε₂.", "From 4.13 eV to 4.94 eV, ε₁ is negative for one polarisation and positive for another, and that is the widest of several such stretches. But to count as hyperbolic it has to be larger in size than ε₂ in both, and no such range is 0.05 eV wide. Within that stretch it comes nearest at 4.36 eV, where ε is −0.44 + 12i along a, −1.7 + 14i along b and 0.96 + 13i along c."]}, "run_times": {"this_property": ["r²SCAN single point with independent-particle optics (8 atoms, 448 k-points, 112-point k-mesh for the optics, 138 bands, k·p interpolation between the k-points): 73 s on 4 vCPUs (AMD EPYC)."]}}